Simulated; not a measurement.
{"formula": "C15H11BrO2S", "space_group": "P-1", "property": "effective masses", "method": {"name": "r²SCAN+rVV10 without spin–orbit coupling or phonons, as the bare bands' conductivity masses, averaged over each edge's carriers at 300 K", "program": "The DFT code and BoltzTraP2 26.3.1"}, "notes": ["A carrier's mass is the harmonic mean over directions.", "The distance to the next band is the least at one k-point, among the states within 0.1 eV of the edge.", "A density-of-states mass gives the effective density of states at 300 K, and can lie under the conductivity mass where a band isn't parabolic.", "Coordinates of k are in the reciprocal axes of the conventional cell.", "The remaining notes are on the crystal's structure and ground state.", "In a crystal of molecules, the gap in r²SCAN+rVV10 was typically 35 to 45% narrower than by G₀W₀ in our tests."], "caution": "The crystal's structure or ground state is in some doubt; see the notes after the results.", "structure": {"cell": {"a": 8.219, "b": 7.664, "c": 10.738, "alpha": 92.21, "beta": 94.53, "gamma": 110.71}, "sites": [["C", "2i", -0.0009, 0.2472, 0.4661], ["C", "2i", 0.0146, 0.2221, 0.2379], ["C", "2i", 0.0557, 0.8635, 0.8801], ["C", "2i", 0.0704, 0.7397, 0.423], ["C", "2i", 0.0745, 0.8418, 0.6569], ["C", "2i", 0.0732, 0.3644, 0.6677], ["C", "2i", 0.0918, 0.4201, 0.7949], ["C", "2i", 0.2154, 0.0121, 0.8953], ["C", "2i", 0.2336, 0.9931, 0.673], ["C", "2i", 0.2218, 0.4099, 0.6023], ["C", "2i", 0.2599, 0.519, 0.8488], ["C", "2i", 0.304, 0.0765, 0.7916], ["C", "2i", 0.309, 1.0047, 0.3086], ["C", "2i", 0.3892, 0.5105, 0.6554], ["C", "2i", 0.4067, 0.5658, 0.782], ["H", "2i", -0.0194, 0.3894, 0.849], ["H", "2i", 0.0132, 0.1885, 0.0392], ["H", "2i", 0.1358, 0.342, 0.2496], ["H", "2i", 0.212, 0.9575, 0.2273], ["H", "2i", 0.2711, 0.0784, 0.9877], ["H", "2i", 0.3007, 0.0494, 0.5924], ["H", "2i", 0.2853, 0.1117, 0.3665], ["H", "2i", 0.4265, 0.194, 0.8016], ["H", "2i", 0.4413, 0.0572, 0.2805], ["H", "2i", 0.4649, 0.3591, 0.1701], ["H", "2i", 0.4973, 0.4602, 0.3961], ["O", "2i", 0.1772, 0.337, 0.481], ["O", "2i", 0.3119, 0.6624, 0.3099], ["S", "2i", 0.2942, 0.8077, 0.3995], ["Br", "2i", 0.2933, 0.5907, 0.0231]], "relaxed_in": "r²SCAN+rVV10", "starting_structure": "a measured one from the Crystallography Open Database"}, "values": {"electron_mass_mₑ": 7.2, "electron_masses_by_direction_mₑ": {"at 18° from the normal to the ac plane": 4.7, "at 12° from [1−11]": 6.7, "at 20° from [10−1]": 18}, "electron_density_of_states_mass_mₑ": 4.8, "effective_density_of_conduction_states_at_300_K_per_cm3": 2.6e+20, "conduction_bottom_at": "zone-boundary point k = (0, 0.5, 0)", "distance_to_the_next_conduction_band_eV": 0.14, "hole_mass_mₑ": 5.7, "hole_masses_by_direction_mₑ": {"at 28° from [111]": 4.1, "at 7° from [1−11]": 4.5, "at 7° from [10−1]": 17}, "hole_density_of_states_mass_mₑ": 7.4, "effective_density_of_valence_states_at_300_K_per_cm3": 5.1e+20, "valence_top_at": "near k = (−0.28, 0.41, 0.23)", "distance_to_the_next_valence_band_eV": 0.0}, "ground_state": {"method": "r²SCAN+rVV10", "program": "dft", "energy_above_hull_meV_per_atom": 243, "magnetic_order": "none"}, "notes_on_the_results": {"notes": ["The remaining notes are on the crystal's structure and ground state.", "Its cell's b ends 6% shorter than in the measured structure from which it began. The calculation leaves out thermal and zero-point expansion."], "on_the_method": {"known_error": "We have no test on crystals of molecules or on bands as narrow as its electrons' and holes', whose masses depend strongly on the functional, and whose real carriers often hop as small polarons."}}, "run_times": {"this_property": ["r²SCAN+rVV10 single point with band energies, 6 runs (60 atoms, 18 k-points): from 12 s (bands at 1 k-point) to 1.8 min (bands at 320 k-points) on 16 vCPUs, summing to 6.1 min.", "BoltzTraP2, band interpolation and Boltzmann transport (60 atoms, 6 bands, 552 irreducible k-points): 5 s on 4 vCPUs (AMD EPYC).", "Together these used 98 vCPU-minutes."]}}